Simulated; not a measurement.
{"series": "A free film of a compound in the phase polar orthorhombic (Pca2₁) with (001) faces, 6 layers of cations thick, in a 1×2 cell, at its crystal's own lattice, with 2 × (OH⁻ added on the polarisation's positive face and H⁺ added on its negative one) in the cell, doped with 1 × (1 Ta for the host's cation and 1 N for O) in the cell", "what_changes": "the compound", "about": "These values are gathered from the members' own records, and the series may have further members that aren't given here. A pair of members is compared in the methods that have both. The methods disagree on it if two put it in opposite orders, each by more than any stated margin, and it's otherwise too close to tell if one is within that margin. Signs are counted likewise. A percentage is null where the mean size is within the margin. Agreement between methods doesn't show that they're right.", "quantities": [{"quantity": "the segregation energy from the middle to the top layer, in eV for each atom of the first-named dopant", "methods_and_checks": ["Single points, in VASP unless another code is named, on r²SCAN+rVV10 structures that the learned potential PET-MAD searched, at 0 K with static nuclei. One-shot HSE06 is HSE06's energy and levels on r²SCAN+rVV10's orbitals, without self-consistency. Each member is in the lowest form that was found to keep its phase and its dopants' depth, and their sites in those needn't be alike. r²SCAN+rVV10's segregation energies, against 4 estimated from annealed surfaces (Y in ZrO2 and Al2O3, Ca in MgO and Mg in Al2O3): 143% off on average (our mark is 50%), and 3 are too large in size; 4 of 4 have the right sign. This missed our marks. Their trends across dopants, and the solution energies, are unchecked. A search with twice the effort, from another seed, found a lower form, by over 0.05 eV a cell, in 3 of 35 of the dopants' depths that keep their phase. The largest gain was 1.05 eV a cell, or 70% of their mean solution energy."], "members": [{"member": "HfO2", "note": "Its record lists doubts. Its top is the polarisation's negative face.", "r²SCAN+rVV10": -1.164, "r²SCAN": -1.195, "PBEsol": -1.048, "LDA": -1.019, "one-shot HSE06": -1.101}, {"member": "ZrO2", "note": "Its record lists doubts. Its top is the polarisation's negative face.", "r²SCAN+rVV10": -1.028, "r²SCAN": -1.06, "PBEsol": -0.915, "LDA": -0.908, "one-shot HSE06": -0.979}, {"member": "Hf0.5Zr0.5O2", "note": "Its record lists doubts. Its top is the polarisation's negative face.", "r²SCAN+rVV10": -1.116, "r²SCAN": -1.153, "PBEsol": -0.994, "LDA": -0.946, "one-shot HSE06": -1.064}], "agreement": {"margin": 0.03, "all methods": {"on_each_member's_sign": {"agree": 3, "disagree": 0}, "on_each_pair's_order": {"agree": 3, "disagree": 0}}, "r²SCAN against r²SCAN+rVV10": {"on_each_member's_sign": {"agree": 3, "disagree": 0}, "on_each_pair's_order": {"agree": 3, "disagree": 0}, "mean_difference": -0.0333, "mean_absolute_difference_as_percent_of_the_mean_size": 3.0, "mean_absolute_difference_in_changes_between_members_as_percent_of_their_mean_size": 4.4}, "PBEsol against r²SCAN+rVV10": {"on_each_member's_sign": {"agree": 3, "disagree": 0}, "on_each_pair's_order": {"agree": 3, "disagree": 0}, "mean_difference": 0.117, "mean_absolute_difference_as_percent_of_the_mean_size": 10.6, "mean_absolute_difference_in_changes_between_members_as_percent_of_their_mean_size": 6.6}, "LDA against r²SCAN+rVV10": {"on_each_member's_sign": {"agree": 3, "disagree": 0}, "on_each_pair's_order": {"agree": 3, "disagree": 0}, "mean_difference": 0.145, "mean_absolute_difference_as_percent_of_the_mean_size": 13.1, "mean_absolute_difference_in_changes_between_members_as_percent_of_their_mean_size": 36.8}, "one-shot HSE06 against r²SCAN+rVV10": {"on_each_member's_sign": {"agree": 3, "disagree": 0}, "on_each_pair's_order": {"agree": 3, "disagree": 0}, "mean_difference": 0.0547, "mean_absolute_difference_as_percent_of_the_mean_size": 5.0, "mean_absolute_difference_in_changes_between_members_as_percent_of_their_mean_size": 10.3}}}, {"quantity": "the segregation energy from the middle to the bottom layer, in eV for each atom of the first-named dopant", "methods_and_checks": ["Single points, in VASP unless another code is named, on r²SCAN+rVV10 structures that the learned potential PET-MAD searched, at 0 K with static nuclei. One-shot HSE06 is HSE06's energy and levels on r²SCAN+rVV10's orbitals, without self-consistency. Each member is in the lowest form that was found to keep its phase and its dopants' depth, and their sites in those needn't be alike. r²SCAN+rVV10's segregation energies, against 4 estimated from annealed surfaces (Y in ZrO2 and Al2O3, Ca in MgO and Mg in Al2O3): 143% off on average (our mark is 50%), and 3 are too large in size; 4 of 4 have the right sign. This missed our marks. Their trends across dopants, and the solution energies, are unchecked. A search with twice the effort, from another seed, found a lower form, by over 0.05 eV a cell, in 3 of 35 of the dopants' depths that keep their phase. The largest gain was 1.05 eV a cell, or 70% of their mean solution energy."], "members": [{"member": "HfO2", "note": "Its record lists doubts. Its top is the polarisation's negative face.", "r²SCAN+rVV10": -1.456, "r²SCAN": -1.487, "PBEsol": -1.284, "LDA": -1.243, "one-shot HSE06": -1.43}, {"member": "ZrO2", "note": "Its record lists doubts. Its top is the polarisation's negative face.", "r²SCAN+rVV10": -1.38, "r²SCAN": -1.407, "PBEsol": -1.214, "LDA": -1.188, "one-shot HSE06": -1.36}, {"member": "Hf0.5Zr0.5O2", "note": "Its record lists doubts. Its top is the polarisation's negative face.", "r²SCAN+rVV10": -1.429, "r²SCAN": -1.452, "PBEsol": -1.253, "LDA": -1.216, "one-shot HSE06": -1.388}], "agreement": {"margin": 0.03, "all methods": {"on_each_member's_sign": {"agree": 3, "disagree": 0}, "on_each_pair's_order": {"agree": 1, "disagree": 0, "too_close_to_tell": 2}}, "r²SCAN against r²SCAN+rVV10": {"on_each_member's_sign": {"agree": 3, "disagree": 0}, "on_each_pair's_order": {"agree": 2, "disagree": 0, "too_close_to_tell": 1}, "mean_difference": -0.027, "mean_absolute_difference_as_percent_of_the_mean_size": 1.9, "mean_absolute_difference_in_changes_between_members_as_percent_of_their_mean_size": 10.5}, "PBEsol against r²SCAN+rVV10": {"on_each_member's_sign": {"agree": 3, "disagree": 0}, "on_each_pair's_order": {"agree": 2, "disagree": 0, "too_close_to_tell": 1}, "mean_difference": 0.171, "mean_absolute_difference_as_percent_of_the_mean_size": 12.1, "mean_absolute_difference_in_changes_between_members_as_percent_of_their_mean_size": 13.2}, "LDA against r²SCAN+rVV10": {"on_each_member's_sign": {"agree": 3, "disagree": 0}, "on_each_pair's_order": {"agree": 1, "disagree": 0, "too_close_to_tell": 2}, "mean_difference": 0.206, "mean_absolute_difference_as_percent_of_the_mean_size": 14.5, "mean_absolute_difference_in_changes_between_members_as_percent_of_their_mean_size": 27.6}, "one-shot HSE06 against r²SCAN+rVV10": {"on_each_member's_sign": {"agree": 3, "disagree": 0}, "on_each_pair's_order": {"agree": 1, "disagree": 0, "too_close_to_tell": 2}, "mean_difference": 0.029, "mean_absolute_difference_as_percent_of_the_mean_size": 2.0, "mean_absolute_difference_in_changes_between_members_as_percent_of_their_mean_size": 27.6}}}, {"quantity": "the solution energy in the middle, against the dopants' and the host's own compounds, in eV for each atom of the first-named dopant", "methods_and_checks": ["Single points, in VASP unless another code is named, on r²SCAN+rVV10 structures that the learned potential PET-MAD searched, at 0 K with static nuclei. One-shot HSE06 is HSE06's energy and levels on r²SCAN+rVV10's orbitals, without self-consistency. Each member is in the lowest form that was found to keep its phase and its dopants' depth, and their sites in those needn't be alike. r²SCAN+rVV10's segregation energies, against 4 estimated from annealed surfaces (Y in ZrO2 and Al2O3, Ca in MgO and Mg in Al2O3): 143% off on average (our mark is 50%), and 3 are too large in size; 4 of 4 have the right sign. This missed our marks. Their trends across dopants, and the solution energies, are unchecked. A search with twice the effort, from another seed, found a lower form, by over 0.05 eV a cell, in 3 of 35 of the dopants' depths that keep their phase. The largest gain was 1.05 eV a cell, or 70% of their mean solution energy."], "members": [{"member": "HfO2", "note": "Its record lists doubts. Its top is the polarisation's negative face.", "r²SCAN+rVV10": 0.525, "r²SCAN": 0.507, "PBEsol": 0.518, "LDA": 0.558, "one-shot HSE06": 0.528}, {"member": "ZrO2", "note": "Its record lists doubts. Its top is the polarisation's negative face.", "r²SCAN+rVV10": 0.484, "r²SCAN": 0.451, "PBEsol": 0.488, "LDA": 0.552, "one-shot HSE06": 0.49}, {"member": "Hf0.5Zr0.5O2", "note": "Its record lists doubts. Its top is the polarisation's negative face.", "r²SCAN+rVV10": 0.505, "r²SCAN": 0.483, "PBEsol": 0.504, "LDA": 0.545, "one-shot HSE06": 0.51}], "agreement": {"margin": 0.03, "all methods": {"on_each_member's_sign": {"agree": 3, "disagree": 0}, "on_each_pair's_order": {"agree": 0, "disagree": 0, "too_close_to_tell": 3}}, "r²SCAN against r²SCAN+rVV10": {"on_each_member's_sign": {"agree": 3, "disagree": 0}, "on_each_pair's_order": {"agree": 1, "disagree": 0, "too_close_to_tell": 2}, "mean_difference": -0.0243, "mean_absolute_difference_as_percent_of_the_mean_size": 4.8, "mean_absolute_difference_in_changes_between_members_as_percent_of_their_mean_size": null}, "PBEsol against r²SCAN+rVV10": {"on_each_member's_sign": {"agree": 3, "disagree": 0}, "on_each_pair's_order": {"agree": 0, "disagree": 0, "too_close_to_tell": 3}, "mean_difference": -0.00133, "mean_absolute_difference_as_percent_of_the_mean_size": 0.8, "mean_absolute_difference_in_changes_between_members_as_percent_of_their_mean_size": null}, "LDA against r²SCAN+rVV10": {"on_each_member's_sign": {"agree": 3, "disagree": 0}, "on_each_pair's_order": {"agree": 0, "disagree": 0, "too_close_to_tell": 3}, "mean_difference": 0.047, "mean_absolute_difference_as_percent_of_the_mean_size": 9.3, "mean_absolute_difference_in_changes_between_members_as_percent_of_their_mean_size": null}, "one-shot HSE06 against r²SCAN+rVV10": {"on_each_member's_sign": {"agree": 3, "disagree": 0}, "on_each_pair's_order": {"agree": 1, "disagree": 0, "too_close_to_tell": 2}, "mean_difference": 0.00467, "mean_absolute_difference_as_percent_of_the_mean_size": 0.9, "mean_absolute_difference_in_changes_between_members_as_percent_of_their_mean_size": null}}}, {"quantity": "the solution energy in the top layer, against the dopants' and the host's own compounds, in eV for each atom of the first-named dopant", "methods_and_checks": ["Single points, in VASP unless another code is named, on r²SCAN+rVV10 structures that the learned potential PET-MAD searched, at 0 K with static nuclei. One-shot HSE06 is HSE06's energy and levels on r²SCAN+rVV10's orbitals, without self-consistency. Each member is in the lowest form that was found to keep its phase and its dopants' depth, and their sites in those needn't be alike. r²SCAN+rVV10's segregation energies, against 4 estimated from annealed surfaces (Y in ZrO2 and Al2O3, Ca in MgO and Mg in Al2O3): 143% off on average (our mark is 50%), and 3 are too large in size; 4 of 4 have the right sign. This missed our marks. Their trends across dopants, and the solution energies, are unchecked. A search with twice the effort, from another seed, found a lower form, by over 0.05 eV a cell, in 3 of 35 of the dopants' depths that keep their phase. The largest gain was 1.05 eV a cell, or 70% of their mean solution energy."], "members": [{"member": "HfO2", "note": "Its record lists doubts. Its top is the polarisation's negative face.", "r²SCAN+rVV10": -0.639, "r²SCAN": -0.688, "PBEsol": -0.53, "LDA": -0.461, "one-shot HSE06": -0.573}, {"member": "ZrO2", "note": "Its record lists doubts. Its top is the polarisation's negative face.", "r²SCAN+rVV10": -0.544, "r²SCAN": -0.609, "PBEsol": -0.427, "LDA": -0.356, "one-shot HSE06": -0.489}, {"member": "Hf0.5Zr0.5O2", "note": "Its record lists doubts. Its top is the polarisation's negative face.", "r²SCAN+rVV10": -0.611, "r²SCAN": -0.67, "PBEsol": -0.49, "LDA": -0.401, "one-shot HSE06": -0.554}], "agreement": {"margin": 0.03, "all methods": {"on_each_member's_sign": {"agree": 3, "disagree": 0}, "on_each_pair's_order": {"agree": 2, "disagree": 0, "too_close_to_tell": 1}}, "r²SCAN against r²SCAN+rVV10": {"on_each_member's_sign": {"agree": 3, "disagree": 0}, "on_each_pair's_order": {"agree": 2, "disagree": 0, "too_close_to_tell": 1}, "mean_difference": -0.0577, "mean_absolute_difference_as_percent_of_the_mean_size": 9.6, "mean_absolute_difference_in_changes_between_members_as_percent_of_their_mean_size": 16.8}, "PBEsol against r²SCAN+rVV10": {"on_each_member's_sign": {"agree": 3, "disagree": 0}, "on_each_pair's_order": {"agree": 2, "disagree": 0, "too_close_to_tell": 1}, "mean_difference": 0.116, "mean_absolute_difference_as_percent_of_the_mean_size": 19.3, "mean_absolute_difference_in_changes_between_members_as_percent_of_their_mean_size": 12.6}, "LDA against r²SCAN+rVV10": {"on_each_member's_sign": {"agree": 3, "disagree": 0}, "on_each_pair's_order": {"agree": 2, "disagree": 0, "too_close_to_tell": 1}, "mean_difference": 0.192, "mean_absolute_difference_as_percent_of_the_mean_size": 32.1, "mean_absolute_difference_in_changes_between_members_as_percent_of_their_mean_size": 33.7}, "one-shot HSE06 against r²SCAN+rVV10": {"on_each_member's_sign": {"agree": 3, "disagree": 0}, "on_each_pair's_order": {"agree": 2, "disagree": 0, "too_close_to_tell": 1}, "mean_difference": 0.0593, "mean_absolute_difference_as_percent_of_the_mean_size": 9.9, "mean_absolute_difference_in_changes_between_members_as_percent_of_their_mean_size": 11.6}}}, {"quantity": "the change in the top's vacuum level over the bottom's, with the dopants in the top layer, in eV", "methods_and_checks": ["Single points, in VASP unless another code is named, on r²SCAN+rVV10 structures that the learned potential PET-MAD searched, at 0 K with static nuclei. One-shot HSE06 is HSE06's energy and levels on r²SCAN+rVV10's orbitals, without self-consistency. Each member is in the lowest form that was found to keep its phase and its dopants' depth, and their sites in those needn't be alike. It hasn't been checked against measurements. A search with twice the effort, from another seed, found a lower form, by over 0.05 eV a cell, in 3 of 35 of the dopants' depths that keep their phase. The largest gain was 1.05 eV a cell, or 70% of their mean solution energy. With hydrogen on the faces, the levels depend on which of several nearly tied arrangements is lowest. In 33 of our first 94 watered films with several forms, those within 0.1 eV of each other differed by over 0.5 eV in the vacuum's step, and by up to 1.9 eV, or 30% of an ionisation energy. A doped film often has several nearly tied forms, and which is lowest can change the vacuum's step by 1 eV, or as much as its whole size."], "members": [{"member": "HfO2", "note": "Its record lists doubts. Its top is the polarisation's negative face.", "r²SCAN+rVV10": 1.15, "r²SCAN": 1.16, "PBEsol": 1.12, "LDA": 1.14}, {"member": "ZrO2", "note": "Its record lists doubts. Its top is the polarisation's negative face.", "r²SCAN+rVV10": 1.14, "r²SCAN": 1.14, "PBEsol": 1.11, "LDA": 1.12}, {"member": "Hf0.5Zr0.5O2", "note": "Its record lists doubts. Its top is the polarisation's negative face.", "r²SCAN+rVV10": 1.04, "r²SCAN": 1.04, "PBEsol": 1.01, "LDA": 1.02}], "agreement": {"margin": 0.05, "all methods": {"on_each_member's_sign": {"agree": 3, "disagree": 0}, "on_each_pair's_order": {"agree": 2, "disagree": 0, "too_close_to_tell": 1}}, "r²SCAN against r²SCAN+rVV10": {"on_each_member's_sign": {"agree": 3, "disagree": 0}, "on_each_pair's_order": {"agree": 2, "disagree": 0, "too_close_to_tell": 1}, "mean_difference": 0.00333, "mean_absolute_difference_as_percent_of_the_mean_size": 0.3, "mean_absolute_difference_in_changes_between_members_as_percent_of_their_mean_size": 9.1}, "PBEsol against r²SCAN+rVV10": {"on_each_member's_sign": {"agree": 3, "disagree": 0}, "on_each_pair's_order": {"agree": 2, "disagree": 0, "too_close_to_tell": 1}, "mean_difference": -0.03, "mean_absolute_difference_as_percent_of_the_mean_size": 2.7, "mean_absolute_difference_in_changes_between_members_as_percent_of_their_mean_size": 0.0}, "LDA against r²SCAN+rVV10": {"on_each_member's_sign": {"agree": 3, "disagree": 0}, "on_each_pair's_order": {"agree": 2, "disagree": 0, "too_close_to_tell": 1}, "mean_difference": -0.0167, "mean_absolute_difference_as_percent_of_the_mean_size": 1.5, "mean_absolute_difference_in_changes_between_members_as_percent_of_their_mean_size": 9.1}}}]}